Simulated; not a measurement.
{"material": "amorphous SiO₂/largely crystalline HfO₂ with an oxide layer of C, at 3.6×10¹⁴ cations/cm²", "family": "thinner and thicker dipole layers between amorphous silica and largely crystalline hafnia", "design": {"dopant": "C", "codopant": null, "share": 50, "cations": 4}, "added_cations_1e14_per_cm2": {"C": 3.63}, "method": "Learned potentials made this structure. NEP89 quenched the two films, and PET-MAD relaxed them, and then, with every mass set to 25 u, melted the middle of the stack at 5000 K, held it at 3200 K for 4.5 ps, cooled it to 1400 K in 9 ps and then to 100 K, and relaxed it. r²SCAN at 500 eV (PAW, Γ point, dipole correction) then relaxed it for up to 12 steps, towards 0.12 eV/Å. Atoms tagged 0 stayed where the potentials put them, and those tagged 2 moved as one body. The undoped stacks' and crystalline oxides' values were calculated beforehand in the DFT code, with the same PAW files. A threshold shift is the vacuum step of a blank, which is the same stack with a layer of HfO₂, less this stack's. In trials with C alone, at eight cations a cell, no chain of bonds joined the silica to the hafnia in 12 of 16 cells. The shift of such a cell is that of two separate faces with the oxide between them, and not of a bonded gate stack. About half of the carbon was free CO₂. The blank's layer has as many cations as this one. What HSE06 adds to the blank is taken from a blank with eight. No cell was tested for whether bonds still join the silica to the hafnia.", "check_against_measurements": "At this dose the method failed its check. With La, Al and Y, mean shifts from the blank were 0.165 V off, where predicting no shift gives 0.166, though the three came out in the measured order. From the stack with no layer, which wasn't the check's zero, they were 0.05 V off. The measured values were interpolated or scaled from other doses, and the other elements and quantities are unchecked at this one. No measured shift was compared for C.", "limits": "There is no silicon channel, gate metal or fixed charge, and the layer was put at the interface by hand. The potentials have no explicit long-range electrostatics. PET-MAD's energies favour large dipoles more than r²SCAN's do, so it probably exaggerates differences between layers. The slab's free faces can set its gap. The melt's height is fixed by an assumed volume for each oxide, which the added thickness mostly repeats.", "note": "This is one small glass. Its step scatters from glass to glass by 0.6 to 1.2 V, depending on the layer, so only the mean of many is a prediction. A state's shares are as the DFT code divides it among the atoms, and another division would give other shares.", "zero_of_the_shifts": "The blank only adds HfO₂ to HfO₂, which should shift nothing, yet its vacuum step lies 0.21 ± 0.05 V from that of the stack with no layer, for an unknown cause. So the zero of these shifts is unsure by about that much, and those from the blank were mostly more negative than the measured ones.", "r2SCAN": {"vacuum_step_hafnia_less_silica_eV": -1.337, "slab_gap_eV": 4.007, "highest_filled_state_shares": {"O": 0.95, "Si": 0.0, "Hf": 0.05, "C": 0.0}, "lowest_empty_state_shares": {"O": 0.4, "Si": 0.0, "Hf": 0.59, "C": 0.02}, "threshold_shift_V": -0.051, "largest_force_left_eV_per_angstrom": 1.134, "dopants": {"C": {"effective_coordination_number": 2.24, "oxygen_bond_angstrom": 1.194, "share_of_its_oxygens_on_Si": 0.0, "share_of_its_oxygens_on_Hf": 0.44}}, "Si_O_Si_bridges": 45, "oxygens_on_one_Si": 6, "O_O_bonds": 0}, "structure_from_the_learned_potentials": {"cell_angstrom": [10.5, 10.5, 28.0], "elements": "O O Si O Si O O O O O Si Si O O O O O O O Si O O Si O O O O O Si O O O O Si O Si O Si O O Si O O O Si O O O Si O Si Si Si Si Si O O O O O O O O O Si Si Si Si O Si O Si O O O Hf O O O O O O O Hf Hf O O O O O Hf Hf O O O O O O Hf Hf O O Hf O Hf O O Hf Hf O Hf Hf O O Hf O Hf O O Hf O O O O O O Hf O Hf O O Hf O O O Hf O Hf Hf O O Hf Hf O O O C O C O O O C O O C", "tags": "111011001000011111000100110010101011101010011011010000000011000001111111212212121112222111212211112111111221122112221222212122221122111211222112111111111111", "positions_angstrom": [[1.673, 4.047, 12.486], [10.085, 4.067, 8.833], [1.952, 0.541, 9.27], [2.556, 7.418, 8.509], [0.655, 0.83, 11.726], [6.355, 3.419, 12.952], [2.048, 0.667, 7.682], [3.734, 3.728, 5.748], [1.658, 9.497, 9.66], [0.396, 8.59, 7.464], [4.088, 7.032, 8.159], [5.14, 9.681, 6.63], [4.251, 5.845, 7.071], [2.209, 0.612, 12.226], [4.74, 10.281, 11.817], [9.662, 5.064, 11.132], [0.089, 7.348, 9.668], [1.214, 6.482, 11.754], [7.866, 5.01, 7.359], [4.957, 4.532, 6.433], [5.914, 10.472, 7.831], [8.089, 0.08, 9.313], [1.022, 4.642, 8.322], [4.654, 8.32, 7.369], [6.37, 2.029, 10.28], [6.183, 8.94, 9.908], [7.579, 8.41, 7.66], [7.849, 2.363, 8.099], [9.077, 4.014, 10.072], [9.134, 9.117, 5.588], [10.468, 1.996, 12.638], [1.551, 3.405, 7.41], [7.528, 4.383, 9.672], [1.189, 8.236, 8.812], [6.803, 8.706, 12.414], [10.222, 6.633, 11.097], [4.432, 7.844, 11.549], [7.139, 3.821, 8.179], [3.73, 5.358, 11.514], [9.204, 5.132, 5.216], [2.11, 5.138, 11.379], [6.347, 9.361, 5.554], [3.873, 10.435, 5.956], [1.87, 4.883, 9.712], [5.567, 8.992, 11.408], [7.524, 7.031, 5.473], [6.419, 6.222, 11.624], [0.793, 1.28, 10.144], [2.306, 0.413, 6.098], [3.375, 0.973, 9.892], [7.704, 5.474, 5.811], [7.001, 9.549, 8.654], [0.225, 5.644, 5.604], [2.143, 3.384, 5.868], [7.676, 8.526, 6.034], [5.615, 3.677, 7.65], [6.231, 4.824, 5.404], [2.024, 1.841, 5.365], [4.909, 6.455, 9.418], [8.904, 2.43, 10.52], [0.423, 7.21, 5.148], [0.58, 5.734, 7.198], [1.295, 9.807, 5.433], [1.266, 4.502, 5.039], [0.193, 8.676, 5.873], [4.896, 6.377, 11.045], [7.476, 7.204, 12.459], [7.809, 1.652, 9.574], [8.956, 7.378, 11.766], [6.062, 2.245, 11.883], [4.428, 2.195, 12.0], [3.633, 0.892, 11.492], [9.307, 6.97, 21.126], [3.238, 8.576, 18.126], [7.557, 9.722, 22.9], [5.81, 8.434, 22.52], [10.057, 10.212, 12.153], [2.312, 4.45, 20.936], [0.723, 5.714, 19.304], [4.061, 2.04, 22.958], [6.923, 4.417, 15.642], [0.71, 2.556, 15.534], [7.607, 6.796, 13.981], [9.313, 3.191, 22.524], [0.559, 0.606, 21.425], [5.815, 4.442, 20.939], [0.563, 2.04, 22.953], [3.001, 4.461, 15.817], [8.015, 7.117, 16.95], [5.676, 9.722, 16.867], [9.308, 8.434, 22.518], [9.54, 9.745, 18.887], [4.054, 9.724, 22.894], [7.558, 7.282, 22.946], [9.456, 0.262, 17.117], [4.447, 0.786, 19.268], [7.696, 3.393, 18.941], [1.477, 7.204, 15.792], [7.559, 5.851, 21.42], [5.969, 2.431, 18.958], [9.458, 4.811, 16.908], [4.368, 2.813, 14.942], [3.962, 10.287, 17.673], [7.889, 8.37, 18.736], [1.986, 7.53, 19.088], [4.056, 7.284, 22.946], [4.059, 4.479, 22.892], [9.397, 4.393, 18.728], [0.241, 3.587, 13.911], [0.555, 9.725, 22.89], [4.057, 5.853, 21.42], [8.795, 0.845, 13.326], [0.167, 8.902, 14.919], [7.563, 2.038, 22.961], [4.06, 0.606, 21.432], [0.561, 4.481, 22.887], [8.383, 5.701, 15.45], [5.813, 9.692, 20.941], [2.31, 6.972, 21.122], [5.813, 3.188, 22.526], [2.312, 1.72, 21.138], [7.085, 1.081, 12.471], [5.809, 6.966, 21.13], [7.495, 0.611, 19.099], [2.306, 9.696, 20.936], [9.311, 4.445, 20.936], [2.312, 3.192, 22.522], [5.812, 1.717, 21.144], [0.652, 1.526, 17.238], [6.24, 1.972, 16.968], [9.31, 1.721, 21.14], [7.561, 0.603, 21.433], [4.748, 7.051, 15.165], [9.948, 5.301, 14.302], [8.749, 2.767, 14.143], [2.308, 8.436, 22.515], [0.288, 8.312, 18.523], [2.481, 4.228, 18.932], [0.558, 5.855, 21.414], [7.564, 4.478, 22.894], [9.303, 9.696, 20.939], [7.277, 0.276, 17.016], [6.855, 2.74, 14.773], [0.56, 7.285, 22.942], [4.19, 3.357, 18.667], [3.634, 9.081, 15.079], [7.981, 7.202, 18.22], [7.664, 0.675, 15.055], [3.689, 3.645, 15.377], [8.023, 6.146, 18.988], [0.443, 0.594, 19.284], [2.407, 0.79, 16.972], [4.207, 8.067, 15.12], [0.727, 3.212, 18.405], [3.376, 5.977, 19.078], [0.828, 8.053, 15.343]]}, "structure_after_r2SCAN": {"cell_angstrom": [10.5, 10.5, 28.0], "elements": "O O Si O Si O O O O O Si Si O O O O O O O Si O O Si O O O O O Si O O O O Si O Si O Si O O Si O O O Si O O O Si O Si Si Si Si Si O O O O O O O O O Si Si Si Si O Si O Si O O O Hf O O O O O O O Hf Hf O O O O O Hf Hf O O O O O O Hf Hf O O Hf O Hf O O Hf Hf O Hf Hf O O Hf O Hf O O Hf O O O O O O Hf O Hf O O Hf O O O Hf O Hf Hf O O Hf Hf O O O C O C O O O C O O C", "tags": "111011001000011111000100110010101011101010011011010000000011000001111111212212121112222111212211112111111221122112221222212122221122111211222112111111111111", "positions_angstrom": [[1.856, 4.05, 12.246], [10.117, 4.05, 8.878], [2.05, 0.533, 9.263], [2.556, 7.418, 8.509], [0.873, 0.799, 11.713], [6.391, 3.667, 12.868], [2.048, 0.667, 7.682], [3.734, 3.728, 5.748], [1.644, 9.51, 9.654], [0.396, 8.59, 7.464], [4.088, 7.032, 8.159], [5.14, 9.681, 6.63], [4.251, 5.845, 7.071], [2.401, 0.444, 12.163], [4.955, 10.378, 11.809], [9.733, 5.053, 11.164], [0.111, 7.305, 9.63], [1.353, 6.504, 11.653], [7.866, 5.01, 7.359], [4.957, 4.532, 6.433], [5.914, 10.472, 7.831], [8.085, 0.087, 9.322], [1.022, 4.642, 8.322], [4.654, 8.32, 7.369], [6.43, 2.023, 10.369], [6.211, 8.913, 9.888], [7.579, 8.41, 7.66], [7.849, 2.363, 8.099], [9.11, 4.004, 10.114], [9.134, 9.117, 5.588], [10.85, 1.942, 12.725], [1.551, 3.405, 7.41], [7.567, 4.354, 9.682], [1.189, 8.236, 8.812], [6.981, 8.825, 12.351], [10.324, 6.621, 11.086], [4.561, 7.904, 11.609], [7.139, 3.821, 8.179], [3.88, 5.418, 11.442], [9.204, 5.132, 5.216], [2.279, 5.198, 11.232], [6.347, 9.361, 5.554], [3.873, 10.435, 5.956], [1.98, 4.934, 9.607], [5.69, 9.047, 11.41], [7.524, 7.031, 5.473], [6.573, 6.343, 11.56], [0.986, 1.363, 10.169], [2.306, 0.413, 6.098], [3.522, 0.885, 9.837], [7.704, 5.474, 5.811], [7.001, 9.549, 8.654], [0.225, 5.644, 5.604], [2.143, 3.384, 5.868], [7.676, 8.526, 6.034], [5.615, 3.677, 7.65], [6.231, 4.824, 5.404], [2.024, 1.841, 5.365], [4.973, 6.528, 9.4], [8.948, 2.396, 10.572], [0.423, 7.21, 5.148], [0.58, 5.734, 7.198], [1.295, 9.807, 5.433], [1.266, 4.502, 5.039], [0.193, 8.676, 5.873], [5.031, 6.463, 11.023], [7.62, 7.311, 12.415], [7.82, 1.657, 9.586], [9.103, 7.425, 11.747], [6.065, 2.387, 11.946], [4.433, 2.267, 11.976], [3.778, 0.892, 11.445], [10.285, 7.717, 20.82], [3.975, 9.516, 17.765], [8.536, 10.47, 22.593], [6.788, 9.181, 22.213], [10.152, 10.278, 12.011], [3.29, 5.197, 20.63], [1.704, 6.392, 19.019], [5.039, 2.787, 22.652], [7.704, 4.58, 15.594], [1.072, 3.164, 15.36], [7.732, 6.952, 13.944], [10.292, 3.938, 22.218], [1.537, 1.353, 21.119], [6.793, 5.189, 20.633], [1.541, 2.787, 22.646], [3.552, 4.919, 16.216], [8.421, 7.715, 16.673], [6.477, 10.122, 16.765], [10.286, 9.182, 22.212], [10.555, 10.34, 18.624], [5.033, 10.471, 22.587], [8.537, 8.03, 22.64], [10.345, 0.822, 16.897], [5.356, 1.481, 19.01], [8.667, 4.108, 18.498], [2.449, 7.449, 16.247], [8.537, 6.598, 21.113], [6.947, 3.094, 18.659], [10.375, 5.885, 16.703], [4.82, 3.42, 14.994], [4.876, 11.165, 17.335], [8.779, 9.189, 18.261], [3.022, 8.204, 18.723], [5.034, 8.031, 22.639], [5.037, 5.227, 22.585], [10.377, 5.157, 18.426], [0.436, 3.81, 13.647], [1.533, 10.472, 22.584], [5.036, 6.6, 21.113], [8.97, 1.08, 13.056], [0.767, 8.701, 15.2], [8.541, 2.785, 22.654], [5.038, 1.353, 21.125], [1.539, 5.228, 22.581], [8.89, 6.11, 15.316], [6.791, 10.44, 20.635], [3.288, 7.72, 20.815], [6.792, 3.935, 22.22], [3.29, 2.467, 20.831], [7.012, 1.313, 12.754], [6.787, 7.714, 20.823], [8.358, 1.36, 18.854], [3.285, 10.443, 20.629], [10.29, 5.192, 20.63], [3.29, 3.939, 22.216], [6.79, 2.464, 20.838], [1.458, 2.192, 17.043], [6.813, 2.267, 16.746], [10.288, 2.468, 20.834], [8.539, 1.35, 21.126], [5.121, 7.792, 15.026], [10.238, 5.589, 14.008], [8.966, 3.092, 13.596], [3.286, 9.184, 22.209], [1.232, 8.893, 18.309], [3.422, 4.926, 18.615], [1.536, 6.602, 21.108], [8.542, 5.226, 22.588], [10.281, 10.443, 20.633], [8.1, 0.601, 16.921], [7.256, 3.012, 14.604], [1.538, 8.032, 22.635], [5.143, 4.047, 18.468], [4.382, 9.984, 14.869], [8.679, 7.927, 17.889], [8.394, 1.014, 14.956], [4.182, 4.146, 15.613], [8.851, 6.984, 18.758], [1.408, 1.258, 18.986], [3.303, 1.764, 16.691], [4.777, 8.888, 14.958], [1.577, 3.916, 18.151], [4.373, 6.673, 18.747], [1.583, 8.067, 15.736]]}, "run_times": ["melt and quench of 2 cells with the learned potential PET-MAD, 64 runs (156 atoms): 2,138 to 4,787 s each on 4 vCPUs (AMD EPYC, Intel Xeon).", "r²SCAN relaxation, 121 runs (156 atoms): 128 to 679 s each on 16 vCPUs (AMD EPYC, Intel Xeon).", "HSE06 single point, 3 runs (156 atoms): 426 to 552 s each on 16 vCPUs (AMD EPYC)."]}